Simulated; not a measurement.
{"formula": "CaSnP4O12", "space_group": "C2/c", "property": "band gap", "method": {"name": "HSE06, without phonons or spin–orbit coupling, but for the values that name the coupling", "program": "dft"}, "notes": ["The change that spin–orbit coupling makes to the gap is from HSE06 made self-consistent with it.", "Coordinates of k are in the reciprocal axes of the conventional cell."], "caution": "The crystal's structure or ground state is in some doubt; see the notes after the results.", "values": {"band_gap_eV": 5.43, "gap_type": "indirect", "valence_top_at": "zone-boundary point k = (1, 0, 0)", "conduction_bottom_at": "zone-boundary point k = (0.5, 0.5, −0.5)", "least_direct_gap_eV": 5.49, "least_direct_gap_at": "zone-boundary point k = (1, 0, 0)", "band_gap_with_spin_orbit_eV": 5.31, "gap_type_with_spin_orbit": "direct, or nearly so", "least_direct_gap_with_spin_orbit_eV": 5.31}, "structure": {"cell": {"a": 12.966, "b": 8.77, "c": 11.066, "beta": 120.53}, "sites": [["Ca", "4e", 0, 0.5278, 0.25], ["Sn", "4c", 0.25, 0.25, 0], ["P", "8f", 0.005, 0.231, 0.4781], ["P", "8f", 0.184, 0.0058, 0.6799], ["O", "8f", 0.0322, 0.2687, 0.9165], ["O", "8f", 0.0429, 0.3562, 0.4205], ["O", "8f", 0.1021, 0.1424, 0.1523], ["O", "8f", 0.1069, 0.1029, 0.5395], ["O", "8f", 0.2065, 0.4555, 0.8232], ["O", "8f", 0.1995, 0.0849, 0.8058]], "relaxed_in": "r²SCAN", "starting_structure": "a calculated one from the Materials Project"}, "ground_state": {"method": "r²SCAN", "program": "dft", "energy_above_hull_meV_per_atom": 56, "band_gap_eV": 4.64, "band_gap_with_spin_orbit_eV": 4.52, "magnetic_order": "none"}, "notes_on_the_results": {"notes": ["The remaining notes are on the crystal's structure and ground state.", "The crystal's relaxation moved far from the starting structure."], "on_the_method": {"known_error": "In our tests on crystals other than halides to which it gave 4 to 6 eV, HSE06 missed 14 measured band gaps by 0.4 eV on average, nearly always too narrow, and 28 edges of absorption by as much, either way."}}, "run_times": {"this_property": ["HSE06 single point with band energies, 2 runs (36 atoms): 2.3 min (9 k-points, bands at 2 k-points) and 2.8 min (15 k-points, bands at 4 k-points) on 16 vCPUs.", "HSE06+SOC single point with band energies (36 atoms, 9 k-points, bands at 2 k-points): 5.3 min on 32 vCPUs (AMD EPYC).", "Together these used 4.2 vCPU-hours."]}}